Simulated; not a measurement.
{"formula": "Y2Te3", "space_group": "C2/c", "property": "Bader charges", "method": {"name": "r²SCAN+rVV10, with Bader's analysis of the density", "program": "our DFT code", "known_error": "In our tests on over 100 crystals, our DFT code's and VASP's mean charges of an element differed by 0.01 e in the median, and by about 0.3 e at most, in perchlorates, where our DFT code's match a calculation with all the electrons."}, "notes": ["A Bader charge is not an oxidation state: in a salt it's usually smaller, and in an alloy it also counts how the atoms share the space.", "Our own script averages the atoms' charges, and gives any maximum of the density on a bond between two like atoms of a non-metal or metalloid to those atoms.", "The values leave out spin–orbit coupling.", "The remaining notes are on the crystal's structure and ground state.", "Without spin–orbit coupling, a narrow gap in r²SCAN+rVV10 of a compound of Sb, Te, Hg or Tl can be too wide as well as too narrow.", "With spin–orbit coupling a gap in r²SCAN+rVV10 is usually too narrow, so it needn't be nearer the real one than the gap without."], "caution": "The crystal's structure or ground state is in some doubt; see the notes after the results.", "structure": {"cell": {"a": 7.557, "b": 12.983, "c": 7.489, "beta": 109.49}, "sites": [["Y", "4e", 0, 0.2482, 0.25], ["Y", "4e", 0, 0.5853, 0.25], ["Te", "4c", 0.25, 0.25, 0], ["Te", "8f", 0.2464, 0.4162, 0.4998]], "relaxed_in": "r²SCAN+rVV10", "starting_structure": "a calculated one from the Alexandria database"}, "values": {"mean_charges_e": {"Y": 1.86, "Te": -1.24}, "mean_basin_volumes_Å3": {"Y": 16.3, "Te": 46.7}}, "ground_state": {"method": "r²SCAN+rVV10", "program": "our DFT code", "energy_above_hull_meV_per_atom": 31, "magnetic_order": "none"}, "notes_on_the_results": {"notes": ["The remaining notes are on the crystal's structure and ground state.", "The crystal lies 31 meV per atom above another structure of this formula, one from the Materials Project in space group Fddd."]}, "run_times": {"this_property": ["Our DFT code, r²SCAN+rVV10 single point with Bader charges (10 atoms, 5×5×5 k-mesh): 10 s on 16 vCPUs (AMD EPYC)."]}}